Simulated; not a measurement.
{"formula": "BaRuO3", "space_group": "R-3m", "property": "Raman spectrum", "method": {"name": "harmonic modes at Γ, from force constants by displacements in r²SCAN", "program": "The DFT code, with our own scripts for the modes and their symmetries", "known_error": "In our tests on 8 metals, half of 23 measured Raman lines were met within 2.1%, but three were 13 to 15% off."}, "notes": ["Only a few kinds of bond are examined in naming a mode's motion, so it may also stretch others.", "The lines' areas aren't calculated.", "The magnetic order has less symmetry than the atoms, and the modes are averaged over its domains, so any splitting that it causes is left out.", "Scattering by magnons is left out.", "The k-points can move a metal's low modes far: in our tests a denser mesh raised one by half in one metal, and made a large imaginary one real in another.", "Wavevectors q are in the reciprocal axes of the conventional cell.", "The remaining notes are on the crystal's structure and ground state.", "Without a U, r²SCAN can turn an insulating oxide or halide with moments into a metal.", "r²SCAN can give a metal moments that are too large, or that the real one lacks, and can choose the wrong order."], "caution": "Some of these results are doubtful; see the notes after them.", "values": {"lines_allowed_by_symmetry": 9, "strongest_line_cm-1": null, "strongest_line_percent_of_area": null, "strongest_line_efficiency_1e-9_per_cm_per_sr": null, "total_efficiency_1e-9_per_cm_per_sr": null, "lines": [{"frequency_cm-1": 86, "symmetry": "A1g", "kinetic_energy_and_motion": "Ba 99%"}, {"frequency_cm-1": 102, "symmetry": "Eg", "kinetic_energy_and_motion": "Ba 98%"}, {"frequency_cm-1": 203, "symmetry": "Eg", "kinetic_energy_and_motion": "Ru 58%, O 40%"}, {"frequency_cm-1": 283, "symmetry": "A1g", "kinetic_energy_and_motion": "Ru 84%, O 15%"}, {"frequency_cm-1": 291, "symmetry": "Eg", "kinetic_energy_and_motion": "O 72%, Ru 28%"}, {"frequency_cm-1": 395, "symmetry": "Eg", "kinetic_energy_and_motion": "O 100%; stretches Ru–O"}, {"frequency_cm-1": 499, "symmetry": "A1g", "kinetic_energy_and_motion": "O 86%; stretches Ru–O"}, {"frequency_cm-1": 530, "symmetry": "Eg", "kinetic_energy_and_motion": "O 87%; stretches Ru–O"}, {"frequency_cm-1": 639, "symmetry": "A1g", "kinetic_energy_and_motion": "O 98%; stretches Ru–O"}], "optical_modes_by_where_symmetry_allows_them": {"Raman": "4A1g + 5Eg", "infrared": "7A2u + 9Eu", "neither Raman nor infrared": "2A1u + A2g"}}, "structure": {"cell": {"a": 5.771, "c": 21.549}, "sites": [["Ba", "3a", 0, 0, 0], ["Ba", "6c", 0, 0, 0.218], ["Ru", "3b", 0, 0, 0.5], ["Ru", "6c", 0, 0, 0.3832], ["O", "9e", 0.5, 0, 0], ["O", "18h", 0.1563, 0.8437, 0.5584]], "relaxed_in": "r²SCAN", "starting_structure": "a calculated one from the Materials Project"}, "ground_state": {"method": "r²SCAN", "program": "dft", "energy_above_hull_meV_per_atom": 0, "magnetic_order": "ferrimagnetic", "kind_of_order_is_decided_in_this_method": false}, "notes_on_the_results": {"notes": ["In r²SCAN the crystal has no gap, so any laser would be in resonance.", "Its harmonic spectrum, by frozen waves, has a mode of 185i cm⁻¹ at q = (0, 1/2, 1), so the crystal may distort at 0 K, and all of this is for the undistorted structure. r²SCAN can invent an imaginary mode in a magnetic metal: in our test it gave a stable ferromagnet (hcp Co) a large one, in two programs.", "The remaining notes are on the crystal's structure and ground state.", "The magnetic order is undecided, since the states that were compared may fill their orbitals differently.", "A distortion to a lower symmetry strains the crystal by up to 0.5% and shifts atoms by up to 0.03 Å, which is averaged out in the structure that is given.", "The ground state leaves out spin–orbit coupling, which is strong on Ru, and can change or remove the moments, and with them the order and any gap."]}, "run_times": {"this_property": ["r²SCAN finite-difference Γ-point phonons with their ground state (15 atoms, 486 k-points, spin-polarised): 47 min on 16 vCPUs (Intel Xeon)."]}}